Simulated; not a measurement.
{"fragment": "cyclo[C(CH2CH3)CH2CHCHCHCH]", "formula": "C8H11", "face": "Mo(110)", "about": "Part of a network of reactions for the thermal atomic layer deposition of Mo on itself. The slab was cut from the crystal at rev-vdW-DF2's lattice (a = 3.149 Å), and is 6.7 Å thick, with its lowest 50% of atoms held. In rev-vdW-DF2's tests of this slab with Cl, CO and an adatom, a finer k-mesh than the energies' moved an energy of adsorption by up to 0.03 eV (1.5%), a wider cell (where the site was the same) by 0.02 eV (0.8%), and more held layers by 0.02 eV (0.9%), where the percentages are of those energies' mean size. ", "method": "Plane-wave PAW DFT. rev-vdW-DF2 made the structures and vibrations, from starts that learned potentials proposed, and r²SCAN+rVV10, optB88-vdW and RPBE are single points on those structures. optB88-vdW is close kin to rev-vdW-DF2, so their agreement shows little, and RPBE has no dispersion, so it binds large fragments too weakly. A star marks what is adsorbed. Each fragment is alone in its cell on a clean face, where a film that grows is crowded and rough. Energies are electronic, with no zero-point energy unless they say so. The slab is Mo64, with its lowest 32 atoms held, in a cell of 1.12 nm² by 25 Å, with a dipole correction. Its k-mesh is 2×2 shifted for structures and 3×3 for energies, which are extrapolated from a Gaussian smearing of 0.2 eV. Each energy had a search for lower electronic states. rev-vdW-DF2's also tested for a magnet, and the other methods have spin only where it found one. Free molecules and solids were relaxed in rev-vdW-DF2 too, in cells and meshes of their own, and each method has one cutoff for them and the slab. Atoms count as bonded within 1.22 times the sum of their covalent radii plus 0.1 Å, and hollows of different stacking aren't told apart. Wavenumbers are with the slab held still, so by the reduced mass the stretch of a bond to one of its atoms is too low, by up to about half where that atom is much the lighter.", "search": "The learned potential PET-MAD relaxed 64 starts, which were made by docking it at random sites. It then tried 32 changes to the lowest. Another learned potential relaxed 96 more starts. DFT relaxed 5 of the proposed structures.", "known_errors": ["Against 9 binding energies of H, O and small molecules on Ru, Rh and Ir, derived from measurements, the mean absolute error was 0.33 eV (29% of the mean size) in rev-vdW-DF2, 0.49 (43%) in r²SCAN+rVV10, 0.33 (29%) in optB88-vdW and 0.29 (25%) in RPBE. In rev-vdW-DF2, all of them were too strong. RPBE's error is mostly that of NH₃ and two alkanes, which it binds too weakly or not at all. In rev-vdW-DF2, 7 differences between them of over 0.2 eV (0.61 on average) were 25% off, and 100% had the right sign. So rev-vdW-DF2 missed our pass mark (0.2 eV and 25%, with differences under 50% off and 85% right in sign). Trends between faces are barely tested. No measured case had a halogen, a precursor or a large ligand, or was on Mo or a compound.", "A random 75 early fragments were searched again, about three times as hard and from another seed. In rev-vdW-DF2 that found a state over 0.1 eV lower (3% of a mean formation energy) in 6 of them, by at most 0.8 eV. The larger ones among them had had about 50 to 65 starts on PET-MAD, where later ones have 112."], "first_starts_that_became_something_else_on_PET-MAD": {"cyclo[C(CH2CH3)CH2CHCCHCH]* + H*": 2, "cyclo[C(CH2CH3)CH2CHCHCCH]* + H*": 2, "cyclo[C(CH2CH3)CH2CH(C)CHCH]* + H*": 1, "cyclo[C(CH2CH3)CH2CCHCHCH]* + H*": 1, "others": 1}, "formation_energy_eV": {"reaction": "8 CH4(g) → cyclo[C(CH2CH3)CH2CHCHCHCH]* + 10.5 H2(g)", "rev-vdW-DF2": 5.1, "r²SCAN+rVV10": 5.81, "optB88-vdW": 5.26, "RPBE": 8.13, "range": "3.03 eV, 50% of their mean size (0.71 eV without RPBE)", "signs": "agree"}, "in_rev-vdW-DF2": {"bonded": "H to 1 Mo (×2); C to 1 Mo (×4); C to 2 Mo (×2)", "bonds_to_the_slab_Å": {"H6–Mo(s)": [2.1], "C8–Mo(s)": [2.47], "C9–Mo(s)": [2.25], "C11–Mo(s)": [2.47, 2.66], "C13–Mo(s)": [2.22], "C15–Mo(s)": [2.4, 2.57], "C17–Mo(s)": [2.37], "H19–Mo(s)": [1.97]}, "own_bonds_Å": {"C1–C5": 1.53, "C5–H6": 1.14, "C5–C8": 1.51, "C8–C9": 1.43, "C9–C11": 1.45, "C11–C13": 1.45, "C13–C15": 1.45, "C8–C17": 1.51, "C15–C17": 1.52, "C17–H19": 1.19}, "bader_charge_e": -0.97, "bader_charges_e": {"C1": 0.03, "C5": 0.02, "C8": -0.17, "C9": -0.17, "C11": -0.23, "C13": -0.18, "C15": -0.25, "C17": -0.08}, "work_function_eV": {"clean": 4.84, "with_it": 3.77}, "d_band_centre_of_the_bonded_atoms_when_clean_eV": -0.21, "largest_move_of_a_slab_atom_Å": 0.11, "wavenumbers_cm-1": "53 66 114 132 141 193 219 247 297 330 381 413 466 516 532 570 651 678 701 764 806 843 868 912 923 953 969 1010 1023 1040 1060 1095 1130 1205 1226 1258 1290 1330 1332 1350 1353 1398 1417 1440 1452 1591 2023 2437 2822 2877 2936 2960 2963 3008 3017 3054 3061", "poses_and_their_eV_above_it_on_the_structures_mesh": [["H to 1 Mo (×2); C to 1 Mo (×4); C to 2 Mo (×2)", 0.0], ["C to 2 Mo (×3); C to 1 Mo (×3); H to 1 Mo", 0.03], ["C to 1 Mo (×3); C to 2 Mo (×3); H to 1 Mo", 0.06], ["C to 1 Mo (×4); H to 1 Mo (×2); C to 2 Mo (×3)", 0.07]], "structure_Å": "C1 0.00 0.00 4.12; H2 0.29 1.01 4.43; H3 -1.10 -0.02 4.08; H4 0.34 -0.72 4.88; C5 0.63 -0.32 2.76; H6 0.14 0.45 2.07; H7 1.71 -0.09 2.78; C8 0.45 -1.74 2.26; C9 1.58 -2.61 2.32; H10 2.53 -2.25 2.72; C11 1.41 -4.03 2.07; H12 2.30 -4.66 2.30; C13 0.12 -4.66 2.24; H14 0.05 -5.63 2.74; C15 -1.05 -3.82 2.11; H16 -1.99 -4.26 2.49; C17 -0.92 -2.35 2.45; H18 -1.31 -2.16 3.47; H19 -1.76 -1.69 1.92; Mo(s) 0.62 0.33 0.03; Mo(s) 1.53 -2.25 0.09; Mo(s) 2.51 -4.85 0.02; Mo(s) -0.29 -4.80 0.06; Mo(s) -1.23 -2.24 0.10"}, "run_times": ["a search for a fragment's poses with the learned potential PET-MAD (83 atoms): 208 s on 16 vCPUs (AMD EPYC).", "relaxations with a learned potential, and not DFT (83 atoms): 16 s on one shared H100.", "rev-vdW-DF2 relaxation of a slab, 6 runs (64 to 83 atoms): 29 to 192 s each on 16 vCPUs (AMD EPYC).", "rev-vdW-DF2 single point on a slab, with a search for lower electronic states, 3 runs (64 to 83 atoms): 20 to 281 s each on 16 vCPUs (AMD EPYC).", "r²SCAN+rVV10 single point on a slab, with a search for lower electronic states, 2 runs (64 to 83 atoms): 118 to 166 s each on 16 vCPUs (AMD EPYC).", "optB88-vdW single point on a slab, with a search for lower electronic states, 2 runs (64 to 83 atoms): 41 to 63 s each on 16 vCPUs (AMD EPYC).", "RPBE single point on a slab, with a search for lower electronic states, 2 runs (64 to 83 atoms): 38 to 45 s each on 16 vCPUs (AMD EPYC).", "rev-vdW-DF2 force constants of an adsorbate by finite differences in the DFT code, 4 runs (83 atoms): 378 to 484 s each on 16 vCPUs (AMD EPYC)."]}